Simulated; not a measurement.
{"formula": "Ba2NiAgN", "space_group": "P4/mmm", "property": "optical response and colour of a metal", "method": {"name": "r²SCAN", "program": "dft", "known_error": "In our tests on 21 metals, its reflectance near 633 nm missed the measured one by 4 percentage points in the median, but by 19 to 28 in copper, TiN and AuAl₂, and in an earlier test by 38 in VN."}, "notes": ["The spectrum is that of independent particles, without local fields or spin–orbit coupling. The free electrons' damping isn't calculated, but taken as 0.1 eV. The transitions between bands are smeared by 0.1 eV, and their lifetimes, which would smooth peaks and dips, are left out.", "A reflectance is a flat surface's at normal incidence, and the colour is that of its mirror reflection in daylight. They and ε are means over polarisations. The film is free-standing and has that mean ε, and the sunlight is AM1.5G. The sphere is far smaller than the wavelength, and a value for a range is a mean over photon energy.", "r²SCAN puts the filled d bands of Ag too high, so any transitions from them begin too low, in a true metal by some tenths of an eV.", "The lowest plasmon is taken as the first energy at which ε₁ rises through zero with an ε₂ under 2, or under 5 if that zero is sharp. The strongest peak of energy loss can lie far higher."], "structure": {"cell": {"a": 5.8, "c": 3.564}, "sites": [["Ba", "2e", 0, 0.5, 0.5], ["Ni", "1a", 0, 0, 0], ["Ag", "1c", 0.5, 0.5, 0], ["N", "1b", 0, 0, 0.5]], "relaxed_in": "r²SCAN", "starting_structure": "a calculated one from the Alexandria database"}, "values": {"unscreened_plasma_energy_of_free_electrons_eV": 3.34, "least_unscreened_plasma_energy_over_polarisations_eV": 2.89, "polarisation_of_plasmon_and_onset": "along c", "lowest_plasmon_eV": 6.77, "interband_onset_eV": null, "reflectance_percent": {"450 nm": 42, "550 nm": 43, "633 nm": 41, "650 nm": 41}, "permittivity_at_633_nm": {"ε1": 1.2, "ε2": 9.1}, "interband_ε2": {"0.5 eV": 30, "0.75 eV": 19, "1 eV": 16, "1.25 eV": 15, "1.5 eV": 7.7, "2 eV": 9.0, "3 eV": 7.9, "5 eV": 2.8}, "colour_CIELAB": {"L*": 71, "a*": -1, "b*": 1, "C*": 2}, "sunlight_absorbed_by_an_opaque_piece_percent": 53, "daylight_through_a_10_nm_film_percent": 44, "width_of_hyperbolic_range_eV": 0.0, "absorption_of_a_small_sphere_in_water_um2_per_um3": {"400 to 700 nm": 24, "700 to 1350 nm": 10}, "mean_interband_ε2_from_800_to_2500_nm": 16}, "ground_state": {"method": "r²SCAN", "program": "dft", "energy_above_hull_meV_per_atom": 42, "magnetic_order": "none"}, "notes_on_the_results": {"notes": ["The free electrons' plasma energy is 3.34 eV (2.9 across c and 4.1 along c). The plasmon is given for light polarised along c, where the crystal conducts best. That polarisation's ε₁ first rises through zero at 4.48 eV, but with an ε₂ of 2.4 that is too damped to count as a plasmon. With such a loss a zero counts only if its width is under a fifth of its energy, and this one's width is 1.21 eV. The lowest zero that is sharp, or has little loss, is the plasmon at 6.77 eV. By axis, the lowest plasmons are: none under 8 eV (a zero at 1.20 eV is too damped) across c and 6.77 eV (a zero at 4.48 eV is too damped) along c.", "Up to 8 eV, the mean ε₂ of the transitions between bands has a local peak of 4.5 at 5.8 eV. For light polarised along c, the ε₂ of the transitions between bands is already over 1 at 0.3 eV, the lowest energy that is looked at, so no onset is given. A clear window, in which it stays under 1 just above the plasmon, is looked for only where the plasmon lies under 5 eV.", "At 633 nm, by axis, ε is 5.1 + 8.0i across c and −6.4 + 11i along c. Depending on the polarisation, it reflects 32% across c and 59% along c, a contrast of 27 points.", "Between 0.5 and 5 eV, a small sphere of it in water absorbs with its most prominent peak at 4.20 eV, where its cross-section for each volume is 73 μm² per μm³ and ε is −0.87 + 2.9i for the polarisation that absorbs most. The sphere's plasmon needs ε₁ near −3.5 and a small ε₂.", "From 1.20 eV to 3.30 eV, ε₁ is negative for one polarisation and positive for another, and that is the widest of several such stretches. But to count as hyperbolic it has to be larger in size than ε₂ in both, and no such range is 0.05 eV wide. Within that stretch it comes nearest at 1.53 eV, where ε is 4.5 + 5.9i across c and −10 + 13i along c."]}, "run_times": {"this_property": ["r²SCAN single point with independent-particle optics (5 atoms, 504 k-points, 252-point k-mesh for the optics, 82 bands, k·p interpolation between the k-points): 45 s on 4 vCPUs (AMD EPYC)."]}}